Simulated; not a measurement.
{"formula": "CaTa2O(P4O13)(P2O7)", "space_group": "C2/m", "property": "point defect", "of": {"defect": "Li on Ca's site"}, "method": {"name": "DD-RSH-CAM supercell at one k-point, with the atoms held where r²SCAN left them after a search in PBEsol, and corrected for its size", "program": "VASP 6.6.1, with our DFT code for the band gap and the permittivities, and pydefect 0.10.1 for the correction", "known_error": "Four deep acceptors' levels were 0.4 to 1.2 eV deeper than measured."}, "notes": ["Charges from +1 to −1 were calculated, in a supercell of 120 atoms whose images lie 10.6 Å apart. There, at one mean-value k-point, away from Γ, VASP relaxed nine defect structures with PBEsol, and then, with r²SCAN, the best at each charge that the defect held. A relaxation stops, often at its first step in the second functional, once it is predicted to gain under 4 meV more in the first or 8 meV in the second, and that gain is counted. One that runs out of steps may have up to 50 meV left. The size correction (after Kumagai and Oba) uses a static permittivity of 6.7 to 7.9 by axis.", "Only the nearest neighbours are listed, so longer bonds may be left out.", "The remaining notes are on the crystal's structure and ground state.", "In a wide-gap oxide of Ti, V, Nb, Ta, Mo or W, the gap in r²SCAN is typically 0 to 15% below the measured edge of absorption, by our tests."], "caution": "Some of these results are doubtful; see the notes after them.", "values": {"host_band_gap_eV": 7.43, "stable_charges": [0, -1], "further_charges_may_be_stable": true, "transition_levels": [{"charges": "0/-1", "above_valence_band_eV": 3.16, "below_conduction_band_eV": 4.26}]}, "structure": {"cell": {"a": 13.312, "b": 10.642, "c": 12.413, "beta": 96.08}, "sites": [["Ca", "4i", 0.2248, 0, 0.6334], ["Ta", "4g", 0, 0.2444, 0], ["Ta", "4i", 0.2867, 0, 0.3209], ["P", "4i", 0.1403, 0, 0.9088], ["P", "4i", 0.3434, 0, 0.043], ["P", "8j", 0.0597, 0.2644, 0.6027], ["P", "8j", 0.1108, 0.2399, 0.267], ["O", "4h", 0, 0.3321, 0.5], ["O", "4i", 0.1265, 0, 0.7896], ["O", "4i", 0.2595, 0, 0.9428], ["O", "4i", 0.2779, 0, 0.4601], ["O", "4i", 0.2974, 0, 0.1463], ["O", "8j", 0.0245, 0.1956, 0.3385], ["O", "8j", 0.0573, 0.2386, 0.1497], ["O", "8j", 0.0943, 0.3815, 0.9722], ["O", "8j", 0.0988, 0.1161, 0.9647], ["O", "8j", 0.1014, 0.3701, 0.6764], ["O", "8j", 0.1306, 0.1702, 0.5689], ["O", "8j", 0.1518, 0.364, 0.2991], ["O", "8j", 0.185, 0.1312, 0.2774]], "relaxed_in": "r²SCAN", "starting_structure": "a guess, made by putting other elements into another crystal's structure, and relaxing or resizing it with learned potentials"}, "ground_state": {"method": "r²SCAN", "program": "our DFT code", "energy_above_hull_meV_per_atom": 0, "magnetic_order": "none"}, "notes_on_the_results": {"notes": ["VASP then ran DD-RSH-CAM on three of the defect's structures and on the perfect cell, with the atoms held. Those are the states that were stable in r²SCAN or might become so, and the hybrid hasn't tested any other charge. The valence-band top is the perfect cell's highest level, moved by r²SCAN's step from its k-point to the true top, and the gap of 7.4 eV is DD-RSH-CAM's by our DFT code. These values leave out spin–orbit coupling, which narrows the ground state's gap by 0.04 eV. DD-RSH-CAM's share of exact exchange falls from 100% at short range to 37% at long range, which is the inverse of the crystal's electronic permittivity, and is half way between at 0.4 Å. Where a band edge is made of d levels whose shell isn't full, DD-RSH-CAM's gap can be far too wide: by 1 to 3 eV in the monoxides from MnO to NiO (Liu et al., 2020, J. Phys.: Condens. Matter 32, 015502). In our tests it is 0.7 eV too wide in TiO₂, whose shell is empty, and in LiCoO₂, whose cobalt has no moment, it is 6.5 eV where HSE06 gives 4.2.", "As the Fermi level rises through the gap, the defect's charge goes from 0 to −1. (0/−1) lies 3.16 eV above the valence-band top and 4.26 eV below the conduction-band bottom. No positive state was found to be stable in the gap (but no starting structure put a second hole into the first one's distortion).", "Counting from the valence-band top, the study from r²SCAN's energies, in HSE06's gap of 4.8 eV, has (0/−1) at 2.02 eV. That puts (0/−1) 2.79 eV below HSE06's conduction-band bottom. That study's energy at a charge of 0 isn't plain r²SCAN's, whose self-interaction tends to spread a carrier. The trapped hole's energy is taken from its orbital, as calculated in the same structure without that carrier.", "At a charge of −1, it has 5 O at 2.07 to 2.22 Å, where Ca had 6 O at 2.28 to 2.45 Å (of which 1 O is now 2.82 Å away), and lies 0.3 Å off the site. At a charge of 0, with one unpaired electron and 84% of the atoms' spin on one O, it has 5 O at 2.01 to 2.36 Å, where Ca had 6 O at 2.28 to 2.45 Å (of which 1 O is now 2.82 Å away), and lies 0.3 Å off the site.", "At a charge of 0, DD-RSH-CAM leaves a force of 2.6 eV/Å, net of any in the perfect cell, on an atom, so that state might gain up to some tenths of an eV by relaxing. With self-interaction taken out, the study in r²SCAN traps a hole 2.02 eV from the valence-band top, at a charge of 0. Methods can differ by half an eV or more on such a carrier, even on one structure."]}, "run_times": {"this_property": ["Our DFT code, r²SCAN DFPT permittivity and Born charges with their ground state (60 atoms, 16 k-points, further k-points of its own for the field's response): 32 s on 16 vCPUs (AMD EPYC).", "Our DFT code, RPA@r²SCAN dielectric matrix at one q-point with its ground state (60 atoms, 1 k-point, 3,647 empty bands, 100 eV screening cutoff): 2.0 min on 16 vCPUs (AMD EPYC).", "Our DFT code, DD-RSH-CAM single point (60 atoms, 9 k-points): 2.4 min on 32 vCPUs (Intel Xeon).", "Our DFT code, DD-RSH-CAM's screened stand-in single point with band energies (60 atoms, 9 k-points, bands at 1 k-point): 4.5 min on 32 vCPUs (Intel Xeon).", "Our DFT code, r²SCAN single point (60 atoms, 16 k-points): 8 s on 16 vCPUs (AMD EPYC).", "Our DFT code, HSE06 single point with band energies (60 atoms, 9 k-points, bands at 1 k-point): 4.2 min on 32 vCPUs (Intel Xeon).", "Our DFT code, r²SCAN single point with band energies (60 atoms, 30 k-points, bands at 4 k-points): 17 s on 16 vCPUs (AMD EPYC).", "Our DFT code, r²SCAN DFPT Γ-point phonons, permittivity and Born charges with their ground state (60 atoms, 16 k-points, further k-points of its own for the field's response): 7.6 min on 16 vCPUs (Intel Xeon).", "pydefect, finite-size charge corrections, 17 runs: 2 to 3 s each on 4 vCPUs, summing to 39 s.", "Its runs, timed or not, include those on the perfect crystal, and the semilocal search for the defect's structures."]}}